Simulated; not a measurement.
{"material": "C2/c Ta₂O₅(100) on P-6m2 WC(11-20)", "what": "A dielectric film's permittivity, and the inverse capacitance of its ideal interface, calculated in r²SCAN+rVV10", "check_against_measurements": "The interface capacitance from this method failed its check against measurements, so it is only an ideal, abrupt interface's and shouldn't be taken for a real device's. On six measured capacitors it did worse than guessing, being about 60 m²/F too low for two of amorphous Al₂O₃, for which sapphire stood in, and from 7 too low to 9 too high for the others. The permittivities were far better than guessing, but also missed the bars that were set beforehand: the static one through a few crystals with soft modes, and the electronic one narrowly.", "cell": {"method": "Both lattices are from r²SCAN+rVV10 in VASP, and the electrode is strained to fit the film. This is the pair's smallest fit, whose faces needn't be those that would grow. The learned potential PET-MAD, with D3's dispersion, relaxed 32 placings and chose the endings and how the two lie. r²SCAN+rVV10 in our DFT code then relaxed the stack to 0.01 eV/Å, within any symmetry that it nearly had, and with the electrode's last 3 Å held where that potential left it. The DFT runs have no spin. It wasn't searched for unstable modes, and nothing tests whether the two would react.", "film": {"bulk_lattice_lengths_A": [12.798, 4.838, 5.511], "atoms": 56, "thickness_between_outer_atoms_A": 23.6, "plane_at_the_interface_before_relaxing": "2 O"}, "electrode": {"bulk_lattice_lengths_A": [2.905, 2.905, 2.833], "atoms": 28, "thickness_between_outer_atoms_A": 8.9, "plane_at_the_interface_before_relaxing": "2 W and 2 C", "strain_in_the_plane": "−2.7% and −3.9%"}, "shortest_distance_across": "2.00 Å, from the electrode's W to the film's O"}, "warnings": ["This is the B form of Ta₂O₅, which is made under pressure, and not the form of usual films."], "definitions": "The permittivity is along the film's normal. For a film of thickness t, 1/C per area is t/(ε ε₀) plus this one interface's inverse capacitance, and a capacitor's other interface adds its own. t counts from where the film would begin if all its atoms had the density of its middle, and each Å by which that plane is moved into the film adds 11.29/ε m²/F. A negative value only means that the film acts thinner than t. The added oxide thickness is the same quantity in Å of SiO₂. The electrode's imperfect screening is included. A small part of that, the Fermi level's rise within its bands, was worked out from its levels outside the program. Here t counts from 1.17 Å above the electrode's highest atom. Our DFT code's own output counts t from the input's dielectric_boundary, midway between the two sides, and lacks that small part, so it prints another value.", "with_relaxed_ions": {"method": "r²SCAN+rVV10, on 6×5 k-points with 0.15 eV of Gaussian smearing. A charged sheet over the film draws in 3×10¹² electrons per cm², and the values come from a straight line through the potential's change in the film. The ions relax in its field, at 0 K, with the film free along its normal and in shear but clamped in its plane. Constant forces cancel those that the first relaxation left.", "program": "Our DFT code (PAW, 500 eV)", "known_error": "The permittivity was a median of 4% from measurements at room temperature, on 39 crystals, but four of the five measured above 30 came out 18 to 110% too high. The inverse capacitance failed its check, and in trials on about 40 stacks a thicker film, a tighter relaxation or an electrode's finer k-mesh moved it by up to 0.8 m²/F, but for one that then fell into another structure.", "warnings": ["Some of these results are doubtful; see the notes after them."], "errors_from_the_lines_bend_and_any_leak_alone": {"permittivity": 3.0, "inverse_capacitance_m2_per_F": 0.6}, "static_permittivity": 28.1, "inverse_interface_capacitance_m2_per_F": -3.0, "added_oxide_thickness_A": -1.0, "notes_on_the_results": {"warnings": ["The gate stack's results may be inaccurate because the permittivity varies by 11.6% near the middle of the film. Use a thicker film of one material."]}}, "with_frozen_ions": {"method": "r²SCAN+rVV10, on 6×5 k-points with 0.15 eV of Gaussian smearing. A charged sheet over the film draws in 3×10¹² electrons per cm², and the values come from a straight line through the potential's change in the film. The ions are frozen.", "program": "Our DFT code (PAW, 500 eV)", "known_error": "The permittivity was 5% too high on average, against 36 measured crystals. This inverse capacitance wasn't compared with measurements. A k-mesh twice as fine moved it by up to 0.3 m²/F on ten electrodes. VASP repeated it within 0.5 on five of the six stacks that had a value in both codes.", "errors_from_the_lines_bend_and_any_leak_alone": {"permittivity": 0.03, "inverse_capacitance_m2_per_F": 0.2}, "electronic_permittivity": 5.12, "inverse_interface_capacitance_m2_per_F": -1.7, "added_oxide_thickness_A": -0.6}, "bulk_crystal": {"method": "The dielectric response of the film's bulk crystal in r²SCAN+rVV10, along the film's normal, at 0 K and in a fixed cell", "program": "our DFT code", "known_error": "Against measurements, the electronic value was 5% too high on average (41 crystals). The static one was a median of 5% off (43), but up to 60% too high where a mode is soft, and over three times too high in rutile.", "pressure_at_this_lattice_GPa": 0.1, "static_permittivity": 28.0, "electronic_permittivity": 5.12}, "structure": {"about": "As relaxed above. The first 56 atoms are the film's.", "cell_in_the_plane_A": [[4.838, 0.0], [0.0, 5.511]], "symbols": "O O Ta Ta O O O O O O Ta Ta O O O O Ta Ta O O O O O O Ta Ta O O O O Ta Ta O O O O O O Ta Ta O O O O Ta Ta O O O O O O Ta Ta O O W C W C W C W C W C W C W C W C W C W C W C W C W C W C", "positions_A": "2.03 3.58 40.38; 1.74 0.82 40.38; 2.96 2.07 39.57; 0.81 4.82 39.57; 4.17 0.55 39.53; -0.40 3.31 39.53; 1.40 4.92 37.78; 2.37 2.16 37.78; -0.26 1.28 36.44; 4.02 4.03 36.44; 0.69 5.26 36.05; 3.08 2.50 36.05; 1.53 3.47 35.24; 2.23 0.71 35.24; -0.19 5.16 34.13; 3.95 2.40 34.13; 0.65 3.36 33.32; 3.11 0.60 33.31; 1.60 1.83 32.93; 2.16 4.59 32.93; 3.83 0.97 31.58; -0.07 3.73 31.59; 2.16 2.87 30.24; 1.60 0.11 30.24; 3.11 1.34 29.85; 0.65 4.10 29.85; 3.95 5.05 29.04; -0.19 2.30 29.04; 2.23 1.23 27.93; 1.53 3.99 27.93; 3.07 4.94 27.12; 0.69 2.19 27.11; 4.02 3.42 26.74; -0.26 0.66 26.74; 1.40 2.56 25.38; 2.35 5.31 25.39; -0.26 4.46 24.06; 4.02 1.69 24.02; 0.70 2.94 23.65; 3.08 0.15 23.66; 1.53 1.13 22.85; 2.22 3.89 22.84; -0.19 2.83 21.73; 3.95 0.05 21.73; 0.69 1.02 21.00; 3.14 3.79 20.84; 1.59 5.00 20.53; 2.15 2.25 20.51; 3.74 4.14 19.11; -0.11 1.36 19.26; 2.28 0.54 17.62; 1.65 3.16 17.68; 3.02 4.34 17.25; 0.66 1.53 17.58; 4.19 2.76 16.82; -0.11 -0.14 16.79; 4.43 0.04 6.00; 2.96 1.42 6.08; 2.08 0.05 7.39; 0.44 1.42 7.40; 4.49 0.04 8.89; 2.86 1.42 8.90; 2.07 0.04 10.38; 0.44 1.42 10.37; 4.49 0.04 11.85; 2.86 1.42 11.86; 2.09 0.03 13.36; 0.45 1.42 13.32; 4.51 0.08 14.81; 2.98 1.41 14.65; 4.43 2.80 6.00; 2.96 4.17 6.08; 2.08 2.80 7.39; 0.44 4.18 7.40; 4.49 2.80 8.89; 2.86 4.18 8.90; 2.07 2.80 10.38; 0.44 4.18 10.37; 4.49 2.80 11.85; 2.85 4.17 11.87; 2.09 2.80 13.38; 0.42 4.17 13.37; 4.46 2.76 14.80; 2.84 4.24 14.92"}, "run_times": ["structure search with the learned potential PET-MAD and D3 (84 atoms): 116 s on 16 vCPUs (Intel Xeon).", "r²SCAN+rVV10 relaxation of the stack in our DFT code (84 atoms): 762 s on 16 vCPUs (AMD EPYC).", "r²SCAN+rVV10 gating of the stack with frozen ions in our DFT code (84 atoms): 546 s on 16 vCPUs (AMD EPYC).", "r²SCAN+rVV10 gating of the stack with relaxed ions in our DFT code (84 atoms): 2,044 s on 32 vCPUs (AMD EPYC).", "r²SCAN+rVV10 dielectric response of the bulk crystal in our DFT code (14 atoms): 169 s on 16 vCPUs (AMD EPYC)."]}